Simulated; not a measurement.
{"formula": "Zn0.5Fe0.5Cr2O4", "space_group": "Fd-3m", "property": "random alloy", "of": {"alloy": "Zn1-xFexCr2O4", "x": 0.5}, "method": {"name": "r²SCAN+U (U = 2.5 eV on Fe and 1 eV on Cr) on a special quasirandom cell of 112 atoms, at 0 K and without the entropy of mixing; the gap is HSE06's without spin–orbit coupling, from that cell's highest filled level to its lowest empty one", "program": "The DFT code, and icet 4.0 for the arrangement", "known_error": "In our tests on 44 magnetic insulators of 3d metals, HSE06 missed the measured gap, mostly an edge of absorption, by 0.7 eV on average, and was usually too wide."}, "notes": ["The gap is that of one small arrangement, whose outermost levels may lie on a few atoms, so it can differ in a larger cell.", "In our tests two codes' mixing energies differed by up to 1.3 meV per atom, which here would be 0.04 eV in the interaction parameter.", "r²SCAN+U can choose the wrong magnetic order for an end member, or give one to a crystal that really has none.", "The distances are means over each shared site's 4 nearest atoms.", "The formation energy is relative to Fe's fitted energy, hcp Zn, Cr's fitted energy and O₂'s fitted energy."], "caution": "Some of these results are doubtful; see the notes after them.", "structure": {"origin_choice": 2, "cell": {"a": 8.363}, "sites": [[{"Zn": 0.5, "Fe": 0.5}, "8a", 0.125, 0.125, 0.125], ["Cr", "16d", 0.5, 0.5, 0.5], ["O", "32e", 0.2619, 0.2619, 0.2619]], "relaxed_in": "r²SCAN+U", "starting_structure": "one between the relaxed ZnCr2O4 and FeCr2O4, both begun in the structure of ZnCr2O4, which is a measured one from the Crystallography Open Database"}, "values": {"band_gap_eV": 3.02, "mixing_energy_meV_per_atom": 2.3, "interaction_parameter_eV_per_shared_site": 0.063, "formation_energy_eV_per_atom": -2.211, "net_spin_moment_μB_per_atom": null, "mean_sizes_of_spin_moments_in_atomic_spheres_μB": {"Fe": 3.33, "Cr": 2.43}, "density_g_per_cm3": 5.19, "volume_Å3_per_atom": 10.45, "volume_above_vegards_law_percent": 0.0, "mean_nearest_neighbour_distances_Å": {"Zn–O": 1.97, "Fe–O": 2.0}}, "ground_state": {"method": "r²SCAN+U", "program": "dft", "energy_above_hull_meV_per_atom": 2}, "notes_on_the_results": {"notes": ["Those differ slightly, which adds to the error of any difference between the runs, and can by itself fail a check.", "The cell's spins were started in the antiferromagnetic order that was found for ZnCr2O4, with its ions' orbitals filled as in the end members. Another cell, which was started in FeCr2O4's order, gave a mixing energy of 3.6 meV per atom, at x = 0.5. No other start was tried, so a lower state may exist, and a real alloy's spins may be disordered. The mixing energy is taken from each end member's own lowest state, which for FeCr2O4 is ferrimagnetic.", "ZnCr2O4 has no spin on some or all of the sites of Fe, whose spins were started all parallel, which needn't be their own order.", "The structure is the supercell's average, in ZnCr2O4's symmetry, and the atoms lie up to 0.05 Å from its sites. A learned potential took the relaxation's first steps, and DFT finished it.", "The cell's net moment of 0.29 μB per atom doesn't count as a value, since it may depend on this one arrangement, and on how its spins were started."]}, "run_times": {"this_property": ["r²SCAN+U single point, 8 runs: from 5 s (14 atoms, 4×4×4 k-mesh, light settings) to 15 s (28 atoms, 32 k-points, spin-polarised, light settings) on 4 vCPUs (AMD EPYC), summing to 78 s.", "r²SCAN+U single point (28 atoms, 150 k-points, spin-polarised): 15 s on 16 vCPUs (AMD EPYC).", "r²SCAN+U relaxation, 2 runs (14 atoms, 4×4×4 k-mesh, spin-polarised, 5 steps): 13 to 15 s each on 4 vCPUs (AMD EPYC).", "r²SCAN+U relaxation, 2 runs (28 atoms, 36 k-points, spin-polarised, 5 steps): 12 to 18 s each on 16 vCPUs (AMD EPYC).", "r²SCAN+U single point with band energies, 3 runs (28 atoms, 150 k-points, spin-polarised): from 30 s (bands at 19 k-points) to 41 s (bands at 65 k-points) on 16 vCPUs (AMD EPYC), summing to 1.7 min.", "The learned potential PET-OMat, first guess at the structure, which DFT may not use (14 atoms): 12 s on 4 vCPUs (AMD EPYC).", "r²SCAN+U single point, 3 runs (14 atoms): from 5 s (75 k-points, light settings) to 17 s (4×4×4 k-mesh, spin-polarised) on 4 vCPUs (AMD EPYC), summing to 36 s.", "r²SCAN+U search for the lowest filling of the orbitals, 3 runs (14 atoms, 16 k-points, spin-polarised, light settings): 6 to 84 s each on 4 vCPUs (AMD EPYC), summing to 2.8 min.", "r²SCAN+U single point, 20 runs (spin-polarised): from 5 s to 18 s (both of those: 14 atoms, 75 k-points, light settings) on 4 vCPUs (AMD EPYC), summing to 3.7 min.", "r²SCAN+U single point, 2 runs (112 atoms, 60 k-points, spin-polarised): 14 to 15 min each on 16 vCPUs (AMD EPYC).", "r²SCAN+U relaxation, 5 runs (14 atoms, spin-polarised): from 17 s (75 k-points, 6 steps) to 33 s (75 k-points, 5 steps) on 4 vCPUs (AMD EPYC), summing to 1.8 min.", "r²SCAN+U relaxation, 5 runs (spin-polarised): from 9 s (14 atoms, 245 k-points, 2 steps) to 4.4 min (112 atoms, 12 k-points, 4 steps) on 16 vCPUs (AMD EPYC), summing to 9.2 min.", "r²SCAN+U single point with band energies, 4 runs (spin-polarised): from 9 s (14 atoms, 245 k-points, bands at 29 k-points) to 18 min (112 atoms, 60 k-points, bands at 49 k-points) on 16 vCPUs (AMD EPYC), summing to 33 min.", "r²SCAN+U single point with band energies, 2 runs (14 atoms, 245 k-points, spin-polarised): 14 s (bands at 7 k-points) and 17 s (bands at 14 k-points) on 4 vCPUs (AMD EPYC).", "The learned potential PET-OMat, relaxations of the shaken end members, with the choice of their supercell, 2 runs (112 atoms): 45 to 52 s each on 4 vCPUs (AMD EPYC).", "icet and the learned potential PET-OMat, search for a special quasirandom structure, and its relaxation to start DFT from, 2 runs (112 atoms): 31 to 37 s each on 4 vCPUs (AMD EPYC).", "HSE06 single point with band energies (112 atoms, 4 k-points, bands at 1 k-point, spin-polarised): 4.7 min on 32 vCPUs (AMD EPYC).", "Together these used 23 vCPU-hours.", "Its runs, timed or not, include those on its pure end members."]}}